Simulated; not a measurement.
{"guest": "N", "face": "CoSi(100)", "about": "N on the face and between the atoms under it. That bears on whether it gathers at the face of a growing film of CoSi, or is buried in it. The face was cut from the crystal with a = 4.42 Å, with Co and Si outermost. In r²SCAN+rVV10 a thinner clean slab has a lower magnetic state, which isn't used.", "coverage": "4 N atoms in the cell, or 5.1 on each nm². One goes under the face while the others stay on their sites.", "method": "Plane-wave PAW DFT in VASP 6.6.1, with its usual datasets at 450 eV. rev-vdW-DF2 made the structures, from the proposals of the learned potential PET-MAD. RPBE, BEEF-vdW and r²SCAN+rVV10 are single points on those, with all lengths scaled to each one's own lattice. The face is an ideal one, in a small cell with no other defect, and energies are electronic unless they say otherwise. The slab is Co40Si40, 9.7 Å thick with its lowest 24 atoms held, in a cell of 0.78 nm² by 23.3 Å. Its k-mesh is 3×3 for structures and 4×4 shifted for energies, which are extrapolated from a Gaussian smearing of 0.2 eV, and have a dipole correction. The slab's runs have no spin, and each state was tested for a magnet from one start in rev-vdW-DF2. Against rev-vdW-DF2's, lengths are +0.9% in RPBE, +0.3% in BEEF-vdW, -0.9% in r²SCAN+rVV10. A depth is measured from the surface that a ball of radius 4 Å traces as it rolls over the film's nuclei. An atom is on the face where that is negative, shallow down to 2.15 Å, and deep from there to 4.3 Å.", "search": "PET-MAD relaxed 64 layers on the lone atom's sites, and DFT 1 of them. The layer is the lowest whose atoms all stay apart and on the face. The atom that goes under is PET-MAD's most weakly bound, among those whose removal moves no other by over 0.9 Å, if there are any. PET-MAD relaxed 480 starts of that atom, on the face and under it, and found 133 minima that leave the other atoms on their sites. DFT relaxed the lowest few of each zone, and also started in up to three shallow holes where PET-MAD has no minimum. A zone's state is the lowest that ended there. Any structure in which whole planes of the film had slid was set aside, even if lower, since these values are for the unfaulted film. PET-MAD then tried 96 bands between near minima, and 48 pushes of the atom. A top is the highest saddle that DFT converged on the lowest route that was found between two states, and was followed down on both sides. A route may begin at any site on the face whose depth is less than −0.8 Å, since moves along the face are taken to be easier. A lower state or route may exist, and a hop this near the face needn't have the bulk's barrier. Last, as a test, each buried state with a film atom over 0.6 Å off its clean site was shaken at random, by about 0.08 Å an atom, and relaxed again. One such shake can miss an unstable state.", "known_errors": ["Our check against measurements, mostly quoted ones, had only lone atoms in pure metals, with no halogen and only two on a lattice site. It added the interstitials' zero-point energies. For the deepest H's energy against the enthalpy of solution in the bulk, in 14 cases (H), rev-vdW-DF2 was off by a mean 0.11 eV (24% of their mean size), and by 21% in the changes between them, which met our mark. The first figure is 42% in RPBE, 52% in BEEF-vdW and 23% in r²SCAN+rVV10. For the face's state against the deepest, beside the enthalpy of segregation, in 15 cases (C, S, Si and H), rev-vdW-DF2 was off by a mean 0.29 eV (23% of their mean size), and by 56% in the changes between them, which missed our mark. The first figure is 25% in RPBE, 25% in BEEF-vdW and 30% in r²SCAN+rVV10. Those on a lattice site were off by 0.70 eV (50%) and 0.75 eV (79%), against measurements that we had marked beforehand as weak.", "For the barriers against measured ones, most of which are of diffusion in the bulk and were set beside the inner hop's, in 15 cases (C, H, N and O), rev-vdW-DF2 was off by a mean 0.24 eV (18% of their mean size), and by 34% in the changes between them, which missed our mark. The first figure is 17% in RPBE, 19% in BEEF-vdW and 19% in r²SCAN+rVV10.", "In random samples, the differences between a case's states and tops moved by a mean 0.01 eV (1% of their mean size) and at most 0.10 eV, in 174 cases, with two more k-points each way in rev-vdW-DF2. Lone atoms' formation energies then moved by a mean 0.01 eV (1% of their mean size) and at most 0.14 eV, in 171 cases. The Bader charges' grid wasn't tested.", "Our DFT code, a second code with its own datasets, differed on the energies between states and tops by a mean 0.02 eV (1% of their mean size) and at most 0.14 eV, in 122 cases, and in r²SCAN+rVV10 by a mean 0.02 eV (1% of their mean size) and at most 0.15 eV, in 122 cases. It didn't repeat the formation energies.", "On lattice sites, a larger slab moved those differences in rev-vdW-DF2 by a mean 0.11 eV (13% of their mean size) and at most 0.53 eV, in 18 cases, and the formation energies by a mean 0.09 eV (5% of their mean size) and at most 0.59 eV, in 20 cases.", "Between the atoms, a larger slab moved those differences in rev-vdW-DF2 by a mean 0.08 eV (4% of their mean size) and at most 0.37 eV, in 9 cases, and the formation energies by a mean 0.05 eV (4% of their mean size) and at most 0.20 eV, in 9 cases.", "With three times the starts, on the same potential, 1 of 119 states and 1 of 15 tops were new or over 0.05 eV lower."], "states": {"on the face": {"mean_formation_energy_eV": {"from": "NH3 less 3/2 H2, in the gas", "rev-vdW-DF2": 0.94, "RPBE": 1.3, "BEEF-vdW": 1.01, "r²SCAN+rVV10": 1.0, "range": "0.36 eV, 34% of their mean size", "signs": "agree"}, "in_rev-vdW-DF2": {"depth_Å": -1.21, "height_over_the_clean_face's_outermost_atoms_Å": 0.6, "nearest_neighbours_Å": {"Si": [1.72, 1.8], "Co": [2.06]}, "nearest_other_guest_Å": 4.42, "bader_charge_e": -1.78, "largest_move_of_a_film_atom_Å": 0.28, "strain_energy_of_the_film_without_its_guests_on_the_structures_mesh_eV": 0.89, "wavenumbers_cm-1": "284 468 684", "it_and_its_neighbours_Å": "N 0.00 0.00 0.60; Si -1.03 -1.29 0.08; Si 0.60 1.12 -0.68; Co -1.66 1.05 -0.03; N -4.42 0.00 0.60; N -4.42 -4.42 0.60; N 0.00 4.42 0.60"}}, "shallow": {"energy_over_that_on_the_face_eV": {"rev-vdW-DF2": 0.24, "RPBE": 0.46, "BEEF-vdW": 0.63, "r²SCAN+rVV10": 0.53, "range": "0.39 eV, 84% of their mean size", "signs": "agree"}, "in_rev-vdW-DF2": {"depth_Å": 0.09, "height_over_the_clean_face's_outermost_atoms_Å": -0.28, "nearest_neighbours_Å": {"Si": [1.79, 1.81], "Co": [1.97, 1.97, 2.01]}, "nearest_other_guest_Å": 2.69, "bader_charge_e": -1.73, "largest_move_of_a_film_atom_Å": 0.94, "strain_energy_of_the_film_without_its_guests_on_the_structures_mesh_eV": 2.65, "wavenumbers_cm-1": "432 519 664", "it_and_its_neighbours_Å": "N 0.00 0.00 -0.28; Si -1.24 1.00 0.54; Si 0.80 -1.53 0.24; Co -0.69 0.05 -2.12; Co 1.62 0.96 -0.87; Co -1.61 -1.17 -0.05; N -0.49 2.38 1.23; N -0.55 -2.21 1.15; N -4.33 -2.31 0.53"}}, "deep": {"energy_over_that_on_the_face_eV": {"rev-vdW-DF2": 1.9, "RPBE": 2.11, "BEEF-vdW": 2.17, "r²SCAN+rVV10": 2.23, "range": "0.33 eV, 16% of their mean size", "signs": "agree"}, "in_rev-vdW-DF2": {"depth_Å": 2.5, "height_over_the_clean_face's_outermost_atoms_Å": -2.84, "nearest_neighbours_Å": {"Si": [1.72, 1.73], "Co": [1.84, 1.99, 2.06]}, "nearest_other_guest_Å": 4.3, "bader_charge_e": -1.83, "largest_move_of_a_film_atom_Å": 0.49, "strain_energy_of_the_film_without_its_guests_on_the_structures_mesh_eV": 2.37, "wavenumbers_cm-1": "439 629 844", "it_and_its_neighbours_Å": "N 0.00 0.00 -2.84; Si 0.88 -1.06 -1.80; Si -0.91 1.47 -2.95; Co 0.70 0.02 -4.54; Co -1.73 -0.96 -3.01; Co 1.48 1.25 -2.15; N -2.21 -1.10 0.69; N -2.21 3.32 0.65; N 2.24 3.28 0.60"}}}, "barriers": {"rates": "By transition-state theory for one atom, at kT/h over the highest in free energy of the top and the two states, with no tunnelling or count of equivalent paths. Only that atom vibrates, harmonically and as in rev-vdW-DF2, with modes under 50 cm⁻¹ raised to that. At a top it has the two modes across its own motion.", "°C": [200, 300, 400], "from the face to the shallow state": {"route": "PET-MAD's route has 1 saddle. DFT tried the tops of 2 routes.", "inward": {"barrier_eV": {"rev-vdW-DF2": 0.66, "RPBE": 0.7, "BEEF-vdW": 0.84, "r²SCAN+rVV10": 0.9, "range": "0.24 eV, 31% of their mean size"}, "rev-vdW-DF2_zero_point_change_to_the_top_eV": -0.03, "rev-vdW-DF2_prefactor_at_300_°C_per_s": "8.9e+12", "log10_rate_constant_per_s": {"rev-vdW-DF2": [6.1, 7.4, 8.2], "RPBE": [5.8, 7.0, 8.0], "BEEF-vdW": [4.2, 5.8, 6.9], "r²SCAN+rVV10": [3.6, 5.3, 6.5], "range": [2.5, 2.1, 1.7]}}, "outward": {"barrier_eV": {"rev-vdW-DF2": 0.42, "RPBE": 0.23, "BEEF-vdW": 0.21, "r²SCAN+rVV10": 0.36, "range": "0.21 eV, 69% of their mean size"}, "rev-vdW-DF2_zero_point_change_to_the_top_eV": -0.04, "rev-vdW-DF2_prefactor_at_300_°C_per_s": "1.2e+13", "log10_rate_constant_per_s": {"rev-vdW-DF2": [8.9, 9.7, 10.2], "RPBE": [10.9, 11.4, 11.6], "BEEF-vdW": [11.2, 11.6, 11.8], "r²SCAN+rVV10": [9.6, 10.2, 10.7], "range": [2.3, 1.9, 1.6]}}, "top_in_rev-vdW-DF2": {"depth_Å": -0.54, "height_over_the_clean_face's_outermost_atoms_Å": 0.34, "nearest_neighbours_Å": {"Si": [1.72, 1.75], "Co": [1.99]}, "nearest_other_guest_Å": 2.65, "bader_charge_e": -1.76, "largest_move_of_a_film_atom_Å": 1.46, "strain_energy_of_the_film_without_its_guests_on_the_structures_mesh_eV": 2.36, "wavenumbers_cm-1": "242 769", "it_and_its_neighbours_Å": "N 0.00 0.00 0.34; Si 0.36 -1.65 0.69; Si -1.26 1.19 0.11; Co 1.07 1.12 -0.91; N -0.75 2.70 0.75; N -1.20 -2.15 1.33; N 3.84 -2.00 0.64"}, "minima_on_its_two_sides_in_rev-vdW-DF2": {"outer": {"is": "with one of the film's atoms moved by over 1.5 Å", "depth_Å": -0.87, "eV_against_the_top_on_the_structures_mesh": -0.52}, "inner": {"is": "shallow", "depth_Å": 0.11, "eV_against_the_top_on_the_structures_mesh": -0.37}}}, "from the shallow state to the deep state": {"route": "PET-MAD's route has 9 saddles, of which DFT tried the highest 2. DFT tried the tops of 3 routes.", "inward": {"barrier_eV": {"rev-vdW-DF2": 2.63, "RPBE": 2.52, "BEEF-vdW": 2.48, "r²SCAN+rVV10": 2.71, "range": "0.23 eV, 9% of their mean size"}, "rev-vdW-DF2_zero_point_change_to_the_top_eV": -0.03, "rev-vdW-DF2_prefactor_at_300_°C_per_s": "8.6e+12", "log10_rate_constant_per_s": {"rev-vdW-DF2": [-14.9, -10.0, -6.5], "RPBE": [-13.7, -9.0, -5.7], "BEEF-vdW": [-13.2, -8.6, -5.4], "r²SCAN+rVV10": [-15.7, -10.7, -7.1], "range": [2.5, 2.1, 1.7]}}, "outward": {"no_single_barrier_or_rate": "On PET-MAD the route passes a minimum 0.4 eV under this state, at a depth of 1.4 Å, from which it has to climb 1.7 eV. If it is that deep, it would hold the atom, and the top's height wouldn't give the time that this way takes.", "top_over_this_state_eV": {"rev-vdW-DF2": 0.97, "RPBE": 0.87, "BEEF-vdW": 0.94, "r²SCAN+rVV10": 1.02, "range": "0.15 eV, 16% of their mean size"}}, "top_in_rev-vdW-DF2": {"depth_Å": 1.96, "height_over_the_clean_face's_outermost_atoms_Å": -2.13, "nearest_neighbours_Å": {"Si": [1.72, 1.72], "Co": [1.94, 2.07]}, "nearest_other_guest_Å": 4.56, "bader_charge_e": -1.82, "largest_move_of_a_film_atom_Å": 1.12, "strain_energy_of_the_film_without_its_guests_on_the_structures_mesh_eV": 2.98, "wavenumbers_cm-1": "387 820", "it_and_its_neighbours_Å": "N 0.00 0.00 -2.13; Si 0.94 -1.44 -2.16; Si -0.90 1.15 -3.04; Co 1.64 1.05 -2.11; Co 0.64 -0.27 -0.17; N -2.71 -1.35 1.32; N -2.06 3.03 0.59; N 2.37 3.07 0.63"}, "minima_on_its_two_sides_in_rev-vdW-DF2": {"outer": {"is": "with a further guest on another site", "depth_Å": 1.19, "eV_against_the_top_on_the_structures_mesh": -0.85}, "inner": {"is": "deep", "depth_Å": 2.5, "eV_against_the_top_on_the_structures_mesh": -0.96}}}}, "doubts": ["Some of these results are doubtful; see the notes after them."], "notes_on_the_results": {"doubts": ["The clean slab may be a magnet, as its test with spin gave no usable energy.", "The state on the face isn't the lowest that was found. A structure with two guests bonded lies 0.64 eV lower, in rev-vdW-DF2 on the structures' mesh, and such structures weren't sought for themselves.", "The shallow state is 0.04 eV lower with spin in rev-vdW-DF2, with a moment of 1.9 μB. Every method's energy includes that gain, and the structure wasn't relaxed with it."]}, "run_times": ["rev-vdW-DF2 single points on a crystal at several volumes in VASP (8 atoms): 525 s on 16 vCPUs (AMD EPYC).", "RPBE single points on a crystal at several volumes in VASP (8 atoms): 93 s on 16 vCPUs (AMD EPYC).", "BEEF-vdW single points on a crystal at several volumes in VASP (8 atoms): 598 s on 16 vCPUs (AMD EPYC).", "r²SCAN+rVV10 single points on a crystal at several volumes in VASP (8 atoms): 354 s on 16 vCPUs (AMD EPYC).", "a search with the learned potential PET-MAD, 9 runs (80 to 84 atoms): 15 to 6,255 s each on 16 vCPUs (AMD EPYC, Intel Xeon).", "rev-vdW-DF2 relaxation of a slab in VASP, with the learned potential PET-MAD choosing the steps, 22 runs (80 to 84 atoms): 544 to 2,818 s each on 16 vCPUs (AMD EPYC, Intel Xeon).", "rev-vdW-DF2 single point on a slab in VASP, with Bader's charges by critic2, 10 runs (80 to 84 atoms): 626 to 1,212 s each on 16 vCPUs (AMD EPYC, Intel Xeon).", "RPBE, BEEF-vdW and r²SCAN+rVV10 single points on a slab in VASP, 6 runs (80 to 84 atoms): 2,099 to 5,959 s each on 16 vCPUs (AMD EPYC).", "rev-vdW-DF2 test for spin in VASP (80 atoms): 7,568 s on 16 vCPUs (AMD EPYC).", "rev-vdW-DF2 test for spin, force constants of a guest, and single point without it in VASP, 5 runs (84 atoms): 3,761 to 5,791 s each on 16 vCPUs (AMD EPYC).", "rev-vdW-DF2 search for a saddle in VASP, with the learned potential PET-MAD choosing the steps, 10 runs (84 atoms): 1,375 to 4,692 s each on 16 vCPUs (AMD EPYC, Intel Xeon).", "rev-vdW-DF2 relaxations from a saddle's two sides in VASP, with the learned potential PET-MAD choosing the steps, 4 runs (84 atoms): 3,449 to 5,869 s each on 16 vCPUs (AMD EPYC, Intel Xeon).", "rev-vdW-DF2 band between two minima in VASP, with the learned potential PET-MAD choosing the steps, 2 runs (84 atoms): 9,618 to 17,180 s each on 32 vCPUs (AMD EPYC).", "rev-vdW-DF2 relaxation of a molecule, and its single points in four functionals, in VASP, 2 runs (2 to 4 atoms): 132 to 197 s each on 16 vCPUs (AMD EPYC, Intel Xeon)."]}